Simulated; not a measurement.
{"formula": "CaCrGe2O6", "space_group": "P2_1/c", "property": "effective masses", "method": {"name": "r²SCAN+U without spin–orbit coupling or phonons, as the bare bands' conductivity masses, averaged over each edge's carriers at 300 K", "program": "The DFT code and BoltzTraP2 26.3.1"}, "notes": ["A carrier's mass is the harmonic mean over directions.", "The distance to the next band is the least at one k-point, among the states within 0.1 eV of the edge.", "The moments are held in their order, which a real crystal may have lost at 300 K. Another order, even of nearly the same energy, can halve or double a heavy mass.", "Values are capped at 50 mₑ. A heavier mass is only rough, and the interpolation's noise can make it far too light.", "These masses can depend strongly on the U, and with the same U two codes differed by a quarter in one of our tests. Real carriers in such a crystal may hop as small polarons, which are left out.", "Coordinates of k are in the reciprocal axes of the conventional cell.", "The remaining notes are on the crystal's structure and ground state.", "In our tests on oxides, the gap in r²SCAN with a U missed measured ones by 0.5 eV on average, and was about as often too wide as too narrow.", "r²SCAN+U can choose the wrong magnetic order, or give one to a crystal that really has none."], "caution": "Some of these results are doubtful; see the notes after them.", "structure": {"cell": {"a": 10.253, "b": 9.303, "c": 5.219, "beta": 104.4}, "sites": [["Ca", "4e", 0.2152, 0.0502, 0.192], ["Cr", "4e", 0.2717, 0.6603, 0.249], ["Ge", "4e", 0.0092, 0.1481, 0.5989], ["Ge", "4e", 0.4491, 0.1508, 0.7906], ["O", "4e", 0.0631, 0.5231, 0.2371], ["O", "4e", 0.0993, 0.2513, 0.4099], ["O", "4e", 0.1574, 0.6773, 0.8733], ["O", "4e", 0.3473, 0.018, 0.6226], ["O", "4e", 0.3773, 0.6306, 0.6256], ["O", "4e", 0.3987, 0.1926, 0.088]], "relaxed_in": "r²SCAN+U (U = 1 eV on Cr)", "starting_structure": "a calculated one from the Materials Project"}, "values": {"electron_mass_mₑ": 0.48, "electron_masses_by_direction_mₑ": {"at 12° from c": 0.44, "along b": 0.48, "at 12° from the normal to the bc plane": 0.53}, "electron_density_of_states_mass_mₑ": 0.47, "effective_density_of_conduction_states_at_300_K_per_cm3": 8.2e+18, "conduction_bottom_at": "Γ", "distance_to_the_next_conduction_band_of_its_spin_eV": 1.13, "hole_mass_mₑ": 15, "hole_masses_by_direction_mₑ": {"along b": 5.3, "along [10−1]": "over 50", "at 22° from the normal to the ab plane": "over 50"}, "hole_density_of_states_mass_mₑ": 13, "effective_density_of_valence_states_at_300_K_per_cm3": 1.2e+21, "valence_top_at": "zone-boundary point k = (0.5, 0, 0)", "distance_to_the_next_valence_band_of_its_spin_eV": 0.0}, "ground_state": {"method": "r²SCAN+U", "program": "dft", "energy_above_hull_meV_per_atom": 133, "magnetic_order": "antiferromagnetic"}, "notes_on_the_results": {"notes": ["Holes, whose edge lies at the zone-boundary point k = (0.5, 0, 0): 5.28 mₑ along b, 89 along [10−1] and 430 at 22° from the normal to the ab plane, with a harmonic mean of 14.8. Their density-of-states mass, with all bands and valleys, is 13.0 mₑ. At the edge's own wavevector, the next band of its spin lies 0.11 eV lower. Among the states within 0.1 eV of the edge, that vertical distance falls to zero.", "The gap of these bands, 0.95 eV, is well under HSE06's, 2.09, but HSE06 can overstate the gaps of such compounds, so either may be the nearer."], "on_the_method": {"known_error": "We have no test on magnets or on bands as narrow as its holes', whose masses depend strongly on the functional and the U, and whose real carriers often hop as small polarons."}}, "run_times": {"this_property": ["r²SCAN+U single point with band energies, 6 runs (40 atoms, 72 k-points, spin-polarised): from 39 s (bands at 1 k-point) to 6.0 min (bands at 320 k-points) on 16 vCPUs (AMD EPYC), summing to 24 min.", "BoltzTraP2, band interpolation and Boltzmann transport (40 atoms, 6 bands, 474 irreducible k-points): 4 s on 4 vCPUs (AMD EPYC).", "Together these used 6.4 vCPU-hours."]}}